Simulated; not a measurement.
{"formula": "Na2FeGeF6", "space_group": "P1", "property": "refractive index and optical absorption", "method": {"name": "r²SCAN+U by independent particles, moved to HSE06's gap, without excitons, local fields, phonons or spin–orbit coupling", "program": "dft", "known_error": "We have no test on magnets, and in our tests on 54 other crystals with direct gaps over 1.2 eV, it missed the refractive index measured below the gap by 3% on average."}, "notes": ["In a magnet one shift for all transitions is crude, and those within an ion's own shell, which colour many such crystals, are missing.", "The onsets share the error of HSE06's gap. In our tests on 44 magnetic insulators of 3d metals, HSE06 missed the measured gap, mostly an edge of absorption, by 0.7 eV on average, and was usually too wide.", "The remaining notes are on the crystal's structure and ground state.", "In our tests on five chlorides and bromides, the gap in r²SCAN with a U was up to 1.5 eV too narrow. We have tested no fluoride, whose gap may be several eV too narrow.", "r²SCAN+U can choose the wrong magnetic order, or give one to a crystal that really has none.", "With a U, an order of the d orbitals can distort a crystal far more than it really does."], "caution": "The crystal's structure or ground state is in some doubt; see the notes after the results.", "structure": {"cell": {"a": 5.631, "b": 5.669, "c": 5.778, "alpha": 62.25, "beta": 61.38, "gamma": 60.63}, "sites": [["Na", "1a", 0, 0, 0], ["Na", "1a", 0.487, 0.5, 0.5069], ["Fe", "1a", 0.7041, 0.7114, 0.8671], ["Ge", "1a", 0.2052, 0.2119, 0.3556], ["F", "1a", 0.0664, 0.8553, 0.6396], ["F", "1a", 0.3336, 0.6058, 0.1452], ["F", "1a", 0.4299, 0.0784, 0.6726], ["F", "1a", 0.6112, 0.8914, 0.1451], ["F", "1a", 0.8287, 0.4404, 0.6625], ["F", "1a", 0.9169, 0.3359, 0.1578]], "relaxed_in": "r²SCAN+U (U = 2.5 eV on Fe)", "starting_structure": "a calculated one from the Alexandria database"}, "values": {"refractive_index_at_long_wavelengths": 1.6, "electronic_permittivity": 2.55, "refractive_index_at_589_nm": 1.63, "birefringence_at_long_wavelengths": 0.007, "birefringence_at_589_nm": 0.01, "abbe_number": 28, "onset_of_direct_absorption_at_1_per_μm_eV": 5.01, "onset_above_band_gap_eV": 1.13, "onset_of_direct_absorption_at_10_per_μm_eV": 5.21, "direct_absorption_at_589_nm_per_μm": 0, "efficiency_of_an_ideal_solar_cell_0.5_μm_thick_by_direct_absorption_percent": 0.0}, "ground_state": {"method": "r²SCAN+U", "program": "dft", "energy_above_hull_meV_per_atom": 150, "magnetic_order": "antiferromagnetic"}, "notes_on_the_results": {"notes": ["Every transition is moved up by 0.60 eV, which makes the least direct gap 3.89 eV, as in HSE06. That is also its band gap, to within 0.02 eV.", "The transition across r²SCAN+U's least direct gap is weak: its Kane energy 2|p|²/m is 0.02 eV, as a mean over polarisations. The first transition at that point whose mean Kane energy is 1 eV or more lies 1.30 eV higher.", "Direct absorption that is under 1 per μm, but can still matter in a thick piece, begins at the least direct gap of 3.89 eV.", "Some polarisation reaches 1 per μm at 4.13 eV, and at 5.11 eV all of them do, a spread of 0.98 eV. The first polarisation lies at 48° from c and the last at 16° from a, 74° apart. In between, the strongest absorption falls back to 0.76 per μm, at 4.90 eV.", "Up to 11 eV, the mean ε₂, smoothed by 0.1 eV, has peaks of 2.8 at 5.8 eV, 2.3 at 6.5 eV and 2.0 at 9.0 eV.", "The remaining notes are on the crystal's structure and ground state.", "The crystal's relaxation began in space group R3 with 10 atoms in the primitive cell, and didn't keep that symmetry."]}, "run_times": {"this_property": ["HSE06 single point with band energies (20 atoms, 24 k-points, bands at 5 k-points, spin-polarised): 37 s on 16 vCPUs (AMD EPYC).", "r²SCAN+U single point with independent-particle optics (20 atoms, 180 k-points, 159 bands, k·p interpolation between the k-points, spin-polarised): 3.5 min on 16 vCPUs (Intel Xeon).", "r²SCAN+U single point with independent-particle optics (20 atoms, 180 k-points, 1 k-point for the optics, 42 empty bands, spin-polarised): 1.8 min on 16 vCPUs (AMD EPYC).", "Together these used 93 vCPU-minutes."]}}